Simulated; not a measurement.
{"formula": "VCrFeAl", "space_group": "F-43m", "property": "magnetic ground state among collinear orders", "method": {"name": "r²SCAN", "program": "dft", "known_error": "On metals of V to Ni other than oxides and halides in our tests, it told rightly whether a magnet has a net moment or is an antiferromagnet in 82 of 96, made strong magnets' net moments 14% too large on average, and gave moments to 13 of 22 that have no magnetic order. Its competing phases and elements may have used any of our builds. Put on one zero, their energies agreed within 0.13 meV per atom in nine of ten, but about one magnetic run in fifty ended in another state."}, "notes": ["The moments are spins alone, and a site's is that within a sphere whose radius is about 0.4 of its atom's shortest bond.", "r²SCAN puts the magnetic metals Cr, Fe and Co too low in energy beside many of their compounds, so one that has been made can seem unstable, most of all where that element is among its competing phases.", "In our tests r²SCAN made most magnetic metals' net moments too large, a few by over half. A weak moment can be several times too large, and even a large one may not be real."], "caution": "Some of these results are doubtful; see the notes after them.", "values": {"magnetic_order": "ferrimagnetic", "kind_of_order_is_decided_in_this_method": true, "net_moment_μB_per_formula_unit": 2.0, "magnetisation_T": 0.47, "site_moments_μB": {"V": -1.25, "Cr": 2.11, "Fe": 1.25}, "spin_polarisation_at_fermi_level_percent": -98, "whole_band_gap_of_the_insulating_spin_eV": 0.4, "list_of_orders": [{"order": "the ground state's order (spins opposed in all of the Cr–V pairs at 2.53 Å and none of the Cr–Fe pairs at 2.92 Å)", "energy_meV_per_magnetic_atom": 0}, {"order": "spins opposed in 3/4 of the Cr–V pairs at 2.53 Å and half of the Cr–Fe pairs at 2.92 Å (0.7 μB on V and 1.5 μB on Fe)", "energy_meV_per_magnetic_atom": 113}, {"order": "spins opposed in 1/3 of the Cr–Fe pairs at 2.92 Å (no moment on V and 0.5 μB on Fe)", "energy_meV_per_magnetic_atom": 129}]}, "structure": {"cell": {"a": 5.84}, "sites": [["V", "4a", 0, 0, 0], ["Cr", "4c", 0.25, 0.25, 0.25], ["Fe", "4d", 0.75, 0.75, 0.75], ["Al", "4b", 0.5, 0.5, 0.5]], "relaxed_in": "r²SCAN", "starting_structure": "a calculated one from the Open Quantum Materials Database"}, "ground_state": {"method": "r²SCAN", "program": "dft", "energy_above_hull_meV_per_atom": 58}, "notes_on_the_results": {"notes": ["By their coarse meshes of k-points, the list's energies can be several meV off.", "The polarisation is averaged over about 0.1 eV, and is negative since it favours the minority spin.", "Spins are opposed in all of the Cr–V pairs at 2.53 Å and in all of the Fe–V pairs at 2.53 Å.", "This is the lowest state found from 15 collinear starts. The list's distances and energies, per V or Cr or Fe atom, are from rougher runs with fewer k-points, on the structure relaxed from parallel spins. Some spins of a parallel start turned over by themselves, so there is no relaxed parallel state to compare with. The list leaves out the state without moments, which lies at +252.", "It is a half-metal, with its gap in the majority spin."]}}